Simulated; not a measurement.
{"series": "Al(N(CH3)2)F* → Al(N(CH3)2)* + F*, on the clean faces of conductors", "what_changes": "the face", "about": "These values are gathered from the members' own records, and the series may have further members that aren't given here. A pair of members is compared in the methods that have both. The methods disagree on it if two put it in opposite orders, each by more than any stated margin, and it's otherwise too close to tell if one is within that margin. Signs are counted likewise. A percentage is null where the mean size is within the margin. Agreement between methods doesn't show that they're right.", "quantities": [{"quantity": "the reaction's energy, in eV", "methods_and_checks": ["Plane-wave PAW DFT. rev-vdW-DF2 made the structures and vibrations, from starts that learned potentials proposed, and r²SCAN+rVV10, optB88-vdW and RPBE are single points on those structures. optB88-vdW is close kin to rev-vdW-DF2, so their agreement shows little, and RPBE has no dispersion, so it binds large fragments too weakly. A star marks what is adsorbed. Each fragment is alone in its cell on a clean face, where a film that grows is crowded and rough. Energies are electronic, with no zero-point energy unless they say so. Against 9 binding energies of H, O and small molecules on Ru, Rh and Ir, derived from measurements, the mean absolute error was 0.33 eV (29% of the mean size) in rev-vdW-DF2, 0.49 (43%) in r²SCAN+rVV10, 0.33 (29%) in optB88-vdW and 0.29 (25%) in RPBE. In rev-vdW-DF2, all of them were too strong. RPBE's error is mostly that of NH₃ and two alkanes, which it binds too weakly or not at all. In rev-vdW-DF2, 7 differences between them of over 0.2 eV (0.61 on average) were 25% off, and 100% had the right sign. So rev-vdW-DF2 missed our pass mark (0.2 eV and 25%, with differences under 50% off and 85% right in sign). Trends between faces are barely tested. No measured case had a halogen, a precursor or a large ligand, or was on Mo or a compound. In all 26 whole reactions that were checked against tabulated enthalpies (of metal halides, carbonyls and RuO₄), all four methods put the way from the gaseous precursor to the film too far uphill, by a mean 1.6 to 1.9 eV a molecule (47% to 57% of the mean size). Their spread doesn't show this error, and how it's shared among the steps is unknown."], "members": [{"member": "Al₃Ta(110)", "rev-vdW-DF2": 0.79, "r²SCAN+rVV10": 0.93, "optB88-vdW": 0.8, "RPBE": 0.83}, {"member": "Al₃Ti(110)", "rev-vdW-DF2": 0.92, "r²SCAN+rVV10": 1.0, "optB88-vdW": 0.95, "RPBE": 0.98}, {"member": "CoAl(110)", "rev-vdW-DF2": 0.86, "r²SCAN+rVV10": 0.7, "optB88-vdW": 0.88, "RPBE": 0.65}, {"member": "D0₂₃-ZrAl₃(110)", "rev-vdW-DF2": 0.47, "r²SCAN+rVV10": 0.44, "optB88-vdW": 0.5, "RPBE": 0.5}, {"member": "IrAl(110)", "rev-vdW-DF2": 1.22, "r²SCAN+rVV10": 1.29, "optB88-vdW": 1.21, "RPBE": 0.85}, {"member": "NiAl(100)", "rev-vdW-DF2": 0.01, "r²SCAN+rVV10": -0.03, "optB88-vdW": 0.02, "RPBE": 0.08}, {"member": "NiAl(110)", "rev-vdW-DF2": 1.16, "r²SCAN+rVV10": 1.24, "optB88-vdW": 1.15, "RPBE": 0.81}, {"member": "Ni₂Al₃(10-11)", "rev-vdW-DF2": 0.09, "r²SCAN+rVV10": 0.1, "optB88-vdW": 0.09, "RPBE": 0.17}, {"member": "RhAl(110)", "rev-vdW-DF2": 1.04, "r²SCAN+rVV10": 1.05, "optB88-vdW": 1.04, "RPBE": 0.69}, {"member": "RuAl(100)", "rev-vdW-DF2": 0.37, "r²SCAN+rVV10": 0.55, "optB88-vdW": 0.35, "RPBE": 0.18}, {"member": "RuAl(110)", "rev-vdW-DF2": 0.95, "r²SCAN+rVV10": 1.03, "optB88-vdW": 0.93, "RPBE": 0.72}, {"member": "γ-TiAl(110)", "rev-vdW-DF2": 0.79, "r²SCAN+rVV10": 0.89, "optB88-vdW": 0.81, "RPBE": 0.88}], "agreement": {"margin": 0.05, "all methods but RPBE": {"on_each_member's_sign": {"agree": 11, "disagree": 0, "too_close_to_tell": 1}, "on_each_pair's_order": {"agree": 57, "disagree": 3, "too_close_to_tell": 6}}, "all methods": {"on_each_member's_sign": {"agree": 11, "disagree": 0, "too_close_to_tell": 1}, "on_each_pair's_order": {"agree": 45, "disagree": 11, "too_close_to_tell": 10}}, "r²SCAN+rVV10 against rev-vdW-DF2": {"on_each_member's_sign": {"agree": 11, "disagree": 0, "too_close_to_tell": 1}, "on_each_pair's_order": {"agree": 58, "disagree": 3, "too_close_to_tell": 5}, "mean_difference": 0.0433, "mean_absolute_difference_as_percent_of_the_mean_size": 11.3, "mean_absolute_difference_in_changes_between_members_as_percent_of_their_mean_size": 22.4}, "optB88-vdW against rev-vdW-DF2": {"on_each_member's_sign": {"agree": 11, "disagree": 0, "too_close_to_tell": 1}, "on_each_pair's_order": {"agree": 63, "disagree": 0, "too_close_to_tell": 3}, "mean_difference": 0.005, "mean_absolute_difference_as_percent_of_the_mean_size": 2.1, "mean_absolute_difference_in_changes_between_members_as_percent_of_their_mean_size": 4.6}, "RPBE against rev-vdW-DF2": {"on_each_member's_sign": {"agree": 11, "disagree": 0, "too_close_to_tell": 1}, "on_each_pair's_order": {"agree": 47, "disagree": 10, "too_close_to_tell": 9}, "mean_difference": -0.111, "mean_absolute_difference_as_percent_of_the_mean_size": 23.9, "mean_absolute_difference_in_changes_between_members_as_percent_of_their_mean_size": 46.9}}}, {"quantity": "the barrier, as the rise from the reactants to the highest of them, the top and the products, in eV", "methods_and_checks": ["Plane-wave PAW DFT. rev-vdW-DF2 made the structures and vibrations, from starts that learned potentials proposed, and r²SCAN+rVV10, optB88-vdW and RPBE are single points on those structures. optB88-vdW is close kin to rev-vdW-DF2, so their agreement shows little, and RPBE has no dispersion, so it binds large fragments too weakly. A star marks what is adsorbed. Each fragment is alone in its cell on a clean face, where a film that grows is crowded and rough. Energies are electronic, with no zero-point energy unless they say so. Against 15 barriers of small molecules on Ru, Rh, Ir and NiAl, derived from measurements (three are those of functionals that match molecular beams, one of them RPBE), the mean absolute error was 0.41 eV (46% of the mean size) in rev-vdW-DF2, 0.50 (55%) in r²SCAN+rVV10, 0.35 (39%) in optB88-vdW and 0.16 (18%) in RPBE. On average rev-vdW-DF2 put the 7 from the gas 0.56 eV (77%) too low, the 5 splittings on the surface 0.29 eV (31%) too low and the 3 recombinations 0.28 eV (22%) too high. In rev-vdW-DF2, 29 differences between them of over 0.2 eV (0.87 on average) were 58% off, and 86% had the right sign. So rev-vdW-DF2 missed our pass mark (0.2 eV and 25%, with differences under 50% off and 85% right in sign). RPBE met it. Trends between faces are barely tested. No measured case had a halogen, a precursor or a large ligand, or was on Mo or a silicide. In all 26 whole reactions that were checked against tabulated enthalpies (of metal halides, carbonyls and RuO₄), all four methods put the way from the gaseous precursor to the film too far uphill, by a mean 1.6 to 1.9 eV a molecule (47% to 57% of the mean size). Their spread doesn't show this error, and how it's shared among the steps is unknown."], "members": [{"member": "Al₃Ta(110)", "rev-vdW-DF2": 0.87, "r²SCAN+rVV10": 1.01, "optB88-vdW": 0.87, "RPBE": 0.89}, {"member": "Al₃Ti(110)", "rev-vdW-DF2": 1.01, "r²SCAN+rVV10": 1.14, "optB88-vdW": 1.03, "RPBE": 1.04}, {"member": "CoAl(110)", "rev-vdW-DF2": 0.99, "r²SCAN+rVV10": 0.89, "optB88-vdW": 1.0, "RPBE": 0.77}, {"member": "D0₂₃-ZrAl₃(110)", "rev-vdW-DF2": 0.71, "r²SCAN+rVV10": 0.81, "optB88-vdW": 0.71, "RPBE": 0.71}, {"member": "IrAl(110)", "rev-vdW-DF2": 1.29, "r²SCAN+rVV10": 1.41, "optB88-vdW": 1.27, "RPBE": 0.99}, {"member": "NiAl(100)", "rev-vdW-DF2": 0.55, "r²SCAN+rVV10": 0.61, "optB88-vdW": 0.53, "RPBE": 0.72}, {"member": "NiAl(110)", "rev-vdW-DF2": 1.16, "r²SCAN+rVV10": 1.24, "optB88-vdW": 1.15, "RPBE": 0.81}, {"member": "Ni₂Al₃(10-11)", "r²SCAN+rVV10": 0.82, "optB88-vdW": 0.65, "RPBE": 0.83}, {"member": "RhAl(110)", "rev-vdW-DF2": 1.12, "r²SCAN+rVV10": 1.23, "optB88-vdW": 1.11, "RPBE": 0.83}, {"member": "RuAl(100)", "rev-vdW-DF2": 0.79, "r²SCAN+rVV10": 0.97, "optB88-vdW": 0.77, "RPBE": 0.7}, {"member": "RuAl(110)", "rev-vdW-DF2": 0.95, "r²SCAN+rVV10": 1.03, "optB88-vdW": 0.93, "RPBE": 0.72}, {"member": "γ-TiAl(110)", "rev-vdW-DF2": 0.94, "r²SCAN+rVV10": 1.06, "optB88-vdW": 0.95, "RPBE": 1.0}]}]}